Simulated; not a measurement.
{"formula": "Ti4V2Ge3C3", "space_group": "C2/c", "property": "relaxed structure and formation energy", "method": {"name": "r²SCAN", "program": "dft", "known_error": "On alloys and other crystals with few anions or none in our tests, it missed measured formation enthalpies by 0.05 eV per atom and volumes by 1.5% on average. Its competing phases and elements may have used any of our builds. Put on one zero, their energies agreed within 0.13 meV per atom in nine of ten, but about one magnetic run in fifty ended in another state."}, "notes": ["A learned potential took the relaxation's first steps, and DFT finished it. No distortion of lower symmetry was looked for, except any that an order of spins or orbitals brings, so the crystal may be unstable against one.", "The hull is built from a list of measured and predicted phases of these elements, in the same method. Most of those were relaxed by a learned potential and then loosely by DFT, which in a few left the potential's cell as it was.", "In our tests the cohesive energies of 22 transition metals missed by 0.4 eV per atom on average, and a compound carries its elements' errors in proportion.", "The states at the Fermi level are averaged over about 0.1 eV.", "A label such as Ti1 counts that element's sites, in the structure's order.", "The formation energy is relative to ω-Ti (lower in r²SCAN than its usual form), bcc V, diamond Ge and graphite.", "Our list of phases has no other structure of this formula, so none was compared."], "structure": {"cell": {"a": 9.112, "b": 5.259, "c": 13.071, "beta": 103.47}, "sites": [["Ti", "8f", 0.1143, 0.081, 0.0927], ["Ti", "8f", 0.2178, 0.0846, 0.4074], ["V", "8f", 0.057, 0.4149, 0.916], ["Ge", "4e", 0, 0.8923, 0.25], ["Ge", "8f", 0.1543, 0.4302, 0.2494], ["C", "4c", 0.25, 0.25, 0], ["C", "8f", 0.0821, 0.2537, 0.5]], "relaxed_in": "r²SCAN", "before_relaxation": {"source": "a calculated one from the Open Quantum Materials Database", "space_group": "C2/c", "cell": {"a": 9.114, "b": 5.268, "c": 13.156, "beta": 103.37}, "sites": [["Ti", "8f", 0.1141, 0.0804, 0.0924], ["Ti", "8f", 0.2179, 0.0844, 0.4077], ["V", "8f", 0.0572, 0.4152, 0.9162], ["Ge", "4e", 0, 0.8923, 0.25], ["Ge", "8f", 0.1556, 0.4266, 0.2494], ["C", "4c", 0.25, 0.25, 0], ["C", "8f", 0.0818, 0.2546, 0.5]]}}, "values": {"formation_energy_eV_per_atom": -0.772, "energy_above_hull_meV_per_atom": 5, "cohesive_energy_eV_per_atom": 5.99, "band_gap_eV": 0.0, "states_at_fermi_level_per_eV_per_atom": 0.48, "unenhanced_sommerfeld_coefficient_mJ_per_K2_per_mol_of_atoms": 1.12, "density_g_per_cm3": 5.97, "volume_Å3_per_atom": 12.69, "magnetic_order": "none", "dimensions_of_bonding": 3, "is_polar": false, "nearest_neighbours_Å": {"V–C": 2.04, "Ti–C": 2.12, "V–Ge": 2.66}, "neighbours": {"Ti1 and Ti2": "3 C at 2.12 Å, 3 Ge at 2.70 to 2.71 Å, 4 V at 2.85 to 3.07 Å and 5 Ti at 2.93 to 3.06 Å", "V": "3 C at 2.04 Å, 3 Ge (2 at 2.66 and 1 at 2.67 Å), 1 V at 2.79 Å and 8 Ti at 2.85 to 3.07 Å", "Ge1 and Ge2": "2 V at 2.66 to 2.67 Å, 4 Ti at 2.70 to 2.71 Å and 2 Ge at 2.81 to 2.82 Å", "C1": "2 V at 2.04 Å and 4 Ti at 2.12 Å [CV₂Ti₄ octahedron, angles 87 to 93°]", "C2": "2 V at 2.04 Å and 4 Ti at 2.12 Å [CV₂Ti₄ octahedron, angles 86 to 95°]"}, "lowest_mixture_of_other_formulas": [{"formula": "Ti3GeC2", "space_group": "P6_3/mmc", "share_of_atoms": 0.667, "formation_energy_eV_per_atom": -0.951, "structure_is_from": "the Materials Project"}, {"formula": "V10Ge6C", "space_group": "P-31m", "share_of_atoms": 0.236, "formation_energy_eV_per_atom": -0.481, "structure_is_by_analogy": true}, {"formula": "V2GeC", "space_group": "P6_3/mmc", "share_of_atoms": 0.056, "formation_energy_eV_per_atom": -0.536, "structure_is_from": "the Materials Project"}, {"formula": "Ge", "share_of_atoms": 0.042}], "energy_above_that_mixture_meV_per_atom": 5}, "notes_on_the_results": {"notes": ["Through its 3 C, each Ti shares edges with 2 Ti and 1 V, and corners with 5 Ti (Ti–C–Ti 91 to 180°) and 4 V. Through its 3 C, V shares edges with 2 Ti and 1 V, and corners with 8 Ti and 1 V (V–C–V 180°). That count leaves out Ge.", "No lower state came from starting with parallel or opposed spins."]}, "run_times": {"relaxation_and_ground_state": ["The learned potential PET-OMat, first guess at the structure, which DFT may not use (24 atoms): 13 s on 4 vCPUs (AMD EPYC).", "r²SCAN single point, 11 runs: from 14 s (24 atoms, 36 k-points, spin-polarised) to 2.0 min (48 atoms, 60 k-points, spin-polarised, light settings) on 16 vCPUs, summing to 8.9 min.", "r²SCAN relaxation, 2 runs (24 atoms): 31 s (144 k-points, 5 steps) and 68 s (300 k-points, 4 steps) on 16 vCPUs (Intel Xeon).", "r²SCAN single point with band energies (24 atoms, 192 k-points, bands at 234 k-points): 35 s on 16 vCPUs (AMD EPYC).", "Together these used 3.0 vCPU-hours."]}}